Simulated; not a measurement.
{"formula": "La8CoNi2Rh", "space_group": "P2/m", "property": "magnetic moments under pressure", "method": {"name": "r²SCAN, from cells of slightly less and more volume with the shape and atoms relaxed, at 0 K", "program": "dft", "known_error": "In our tests of r²SCAN on three strongly magnetic metals, the net moment's fall with pressure was within 12% of the measured one in two of them, but three times too small in YFe₂, and in 29 crystals whose d ln m/d ln V was 1 or more, another meta-GGA found no magnetic order in half, and typically differed by a factor of two in the rest."}, "notes": ["The remaining notes are on the crystal's structure and ground state.", "r²SCAN puts the magnetic metals Cr, Fe and Co too low in energy beside many of their compounds, so one that has been made can seem unstable, most of all where that element is among its competing phases."], "caution": "Some of these results are doubtful; see the notes after them.", "values": {"log_moment_slope_with_log_volume": null, "hydrostatic_bulk_modulus_GPa": 22.1}, "structure": {"cell": {"a": 6.408, "b": 8.459, "c": 6.814, "beta": 91.82}, "sites": [["La", "2m", 0.3724, 0, 0.2624], ["La", "2n", 0.3846, 0.5, 0.2603], ["La", "4o", 0.1294, 0.2397, 0.7729], ["Co", "1a", 0, 0, 0], ["Ni", "2l", 0.5, 0.2508, 0.5], ["Rh", "1b", 0, 0.5, 0]], "relaxed_in": "r²SCAN", "starting_structure": "a calculated one from the Alexandria database"}, "ground_state": {"method": "r²SCAN", "program": "dft", "energy_above_hull_meV_per_atom": 70, "magnetic_order": "ferromagnetic", "kind_of_order_is_decided_in_this_method": false}, "notes_on_the_results": {"notes": ["With 2% less and more volume (steps of 0.02 in ln V), and the shape and atoms relaxed, in the same magnetic order, the pressure changes by +0.45 and −0.43 GPa, which is a bulk modulus of 22.1 GPa. Each 1% of volume changes a by 1.20%, b by −0.39% and c by 0.18%, and the angles too.", "The integral of the spin density's size, which is 0.06 μB per atom, changes by −15.04% when squeezed and by +7.35% when stretched. Those make no single slope, as where the spin state changes. The squeezed side alone gives a d ln m/d ln V of 7.52 and the stretched side 3.68, and neither counts as a result.", "In this method a strain lowers the structure's energy, so it is mechanically unstable, and these results are for it with its symmetry kept.", "The remaining notes are on the crystal's structure and ground state.", "The magnetic order is undecided, since no order with opposed spins was tried. DFT often gives a metal weak moments that the real one lacks, so this one's may not be real."]}, "run_times": {"this_property": ["r²SCAN relaxation in a fixed cell, 7 runs (12 atoms, 240 k-points, spin-polarised): from 2.2 min to 12 min (both of those: 5 steps) on 16 vCPUs, summing to 40 min."]}}